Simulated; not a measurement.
{"formula": "Y2Ni15Ir2", "space_group": "R-3m", "property": "plasma frequency and Fermi velocity", "method": {"name": "r²SCAN", "program": "The DFT code and BoltzTraP2 26.3.1", "known_error": "In our tests on 28 metals, its plasma frequencies missed the measured ones by 13% in the median and were mostly too high, most of all in the magnets Fe and FeSn, at 1.7 and 2.6 times the measured."}, "notes": ["BoltzTraP2 interpolated the bands from 2128 irreducible k-points. The sums over the Fermi surface are at 300 K, without spin–orbit coupling. The plasma frequency is Drude's, unscreened. All electrons are taken to have one mean free path λ, which isn't calculated. Correlations that make electrons heavier are left out.", "These are the figures of the magnetic order that is given, and can change much with that order.", "The remaining notes are on the crystal's structure and ground state.", "r²SCAN can give a metal moments that are too large, or that the real one lacks, and can choose the wrong order."], "values": {"plasma_frequency_eV": 3.1, "rms_fermi_velocity_1e5_m_per_s": 2.28, "resistivity_times_mean_free_path_1e-16_ohm_m2": 14.7, "lowest_plasma_frequency_eV": 2.95, "highest_plasma_frequency_eV": 3.38, "resistivity_times_mean_free_path_along_best_axis_1e-16_ohm_m2": 12.7, "resistivity_times_mean_free_path_along_worst_axis_1e-16_ohm_m2": 15.9, "spin_polarisation_of_current_percent": 43}, "structure": {"cell": {"a": 8.288, "c": 12.148}, "sites": [["Y", "6c", 0, 0, 0.344], ["Ni", "9d", 0.5, 0, 0.5], ["Ni", "18f", 0.295, 0, 0], ["Ni", "18h", 0.1657, 0.8343, 0.4894], ["Ir", "6c", 0, 0, 0.1029]], "relaxed_in": "r²SCAN", "starting_structure": "a calculated one from the Alexandria database"}, "ground_state": {"method": "r²SCAN", "program": "dft", "energy_above_hull_meV_per_atom": 43, "magnetic_order": "ferromagnetic"}, "notes_on_the_results": {"notes": ["The plasma frequency is 2.95 eV in the ab plane and 3.38 along c, with a root mean square of 3.10.", "The resistivity times λ is 15.9 × 10⁻¹⁶ Ω m² in the ab plane and 12.7 along c, with a harmonic mean of 14.7.", "The mean plasma frequency is 2.62 eV for the majority spin and 1.65 eV for the minority spin, which add in squares. In these sums the two spins have 0.20 and 0.69 states per eV and atom, with root-mean-square velocities of 4.07 and 1.38 × 10⁵ m/s. With one relaxation time, the current's spin polarisation is 43%, in favour of the majority spin."]}, "run_times": {"this_property": ["r²SCAN single point with band energies, 24 runs (19 atoms, 400 k-points, spin-polarised): from 65 s (bands at 100 k-points) to 3.4 min (bands at 236 k-points) on 16 vCPUs (Intel Xeon), summing to 47 min.", "BoltzTraP2, band interpolation and Boltzmann transport, 5 runs (19 atoms, 29 bands): from 6 s (50 irreducible k-points) to 43 s (2,128 irreducible k-points) on 4 vCPUs (AMD EPYC), summing to 74 s.", "Together these used 13 vCPU-hours."]}}